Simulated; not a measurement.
{"material": "amorphous SiO₂/largely crystalline HfO₂ with an oxide layer of 75% Ti and 25% V", "family": "dipole layers between amorphous silica and largely crystalline hafnia", "design": {"dopant": "V", "codopant": "Ti", "share": 75}, "added_cations_1e14_per_cm2": {"Ti": 5.44, "V": 1.81}, "method": "Learned potentials made this structure. NEP89 quenched the two films, and PET-MAD relaxed them, and then, with every mass set to 25 u, melted the middle of the stack at 5000 K, held it at 3200 K for 4.5 ps, cooled it to 1400 K in 9 ps and then to 100 K, and relaxed it. r²SCAN at 500 eV (PAW, Γ point, dipole correction) then relaxed it for up to 12 steps, towards 0.12 eV/Å. Atoms tagged 0 stayed where the potentials put them, and those tagged 2 moved as one body. The undoped stacks' and crystalline oxides' values were calculated beforehand in the DFT code, with the same PAW files. A threshold shift is the vacuum step of a blank, which is the same stack with a layer of HfO₂, less this stack's.", "check_against_measurements": "This method missed its check: for six elements, differences between mean shifts were 0.32 V off, where 0.25 was allowed and predicting no change gives 0.44. That supports a large change's direction, and not its size. The other quantities are unchecked. Measured with Ti alone, in other stacks: about +0.25 V for 1 nm of its oxide (Maeng et al., Applied Physics Letters 96, 082905, 2010). No measured shift was compared for V.", "limits": "There is no silicon channel, gate metal or fixed charge, and the layer was put at the interface by hand. The potentials have no explicit long-range electrostatics. PET-MAD's energies favour large dipoles more than r²SCAN's do, so it probably exaggerates differences between layers. The slab's free faces can set its gap. The melt's height is fixed by an assumed volume for each oxide, which the added thickness mostly repeats.", "note": "This is one small glass. Its step scatters from glass to glass by 0.6 to 1.2 V, depending on the layer, so only the mean of many is a prediction. A state's shares are as the DFT code divides it among the atoms, and another division would give other shares.", "zero_of_the_shifts": "The blank only adds HfO₂ to HfO₂, which should shift nothing, yet its vacuum step lies 0.26 ± 0.05 V from that of the stack with no layer, for an unknown cause. So the zero of these shifts is unsure by about that much, and those from the blank were mostly more negative than the measured ones. This layer's mean shift is negative from the blank and positive from the stack with no layer, so the calculation doesn't show which way it moves a threshold.", "threshold_shift_of_all_cells_V": {"mean": -0.18, "standard_error": 0.066, "cells": 126, "mean_from_the_stack_with_no_layer": 0.095}, "r2SCAN": {"vacuum_step_hafnia_less_silica_eV": -1.33, "slab_gap_eV": 1.605, "highest_filled_state_shares": {"Si": 0.0, "O": 0.92, "Hf": 0.07, "Ti": 0.0, "V": 0.0}, "lowest_empty_state_shares": {"Si": 0.0, "O": 0.24, "Hf": 0.03, "Ti": 0.0, "V": 0.73}, "threshold_shift_V": -0.692, "largest_force_left_eV_per_angstrom": 0.081, "dopants": {"Ti": {"effective_coordination_number": 4.46, "oxygen_bond_angstrom": 1.872, "share_of_its_oxygens_on_Si": 0.25, "share_of_its_oxygens_on_Hf": 0.67}, "V": {"effective_coordination_number": 4.66, "oxygen_bond_angstrom": 1.807, "share_of_its_oxygens_on_Si": 0.1, "share_of_its_oxygens_on_Hf": 0.8}}, "Si_O_Si_bridges": 44, "oxygens_on_one_Si": 8, "O_O_bonds": 0}, "structure_from_the_learned_potentials": {"cell_angstrom": [10.5, 10.5, 29.0], "elements": "Si O Si O Si O Si Si O O O Si O Si O O O Si O O O O Si O Si O O O O Si O O O O O O Si Si Si Si Si O O O O O Si O O O O O O O O O Si O O O Si Si O O O Si O Si O O Si Si O O Hf Hf O O Hf O Hf O O O O Hf Hf O Hf O Hf O O Hf O O O O O Hf O Hf O O O O Hf O O O O Hf O O Hf O O Hf Hf O O Hf O Hf Hf O Hf O O O Hf O O O Hf O O O O O O Hf Hf O O Ti O O O Ti Ti O O O O O O O O Ti O Ti V O O Ti V O O", "tags": "0101000011111101111111011001100100101110100001111000001000010100110100101212211221211221122211122111212111112212111122111222121212212212221212221111111111111111111111111", "positions_angstrom": [[3.743, 9.258, 7.151], [6.642, 9.965, 18.277], [0.996, 9.025, 6.309], [0.783, 9.334, 10.317], [5.669, 6.847, 7.317], [3.729, 0.395, 7.364], [1.188, 6.043, 5.99], [9.689, 3.949, 5.758], [8.982, 0.086, 10.298], [2.201, 0.815, 15.443], [1.408, 5.586, 16.153], [8.604, 0.258, 8.726], [3.736, 6.483, 11.28], [1.341, 3.9, 10.724], [6.398, 7.084, 8.742], [2.122, 3.58, 17.438], [4.837, 9.577, 11.928], [0.408, 8.207, 13.358], [0.213, 4.369, 9.681], [8.268, 9.138, 8.222], [9.828, 9.009, 12.44], [0.766, 2.816, 11.746], [3.985, 4.706, 6.111], [5.31, 1.257, 13.442], [4.344, 0.64, 12.285], [5.349, 4.508, 5.186], [6.988, 3.467, 7.019], [9.762, 3.937, 13.672], [2.819, 0.498, 12.873], [10.188, 5.199, 8.424], [9.614, 4.097, 7.386], [1.632, 7.632, 12.455], [8.946, 6.193, 8.709], [3.477, 3.138, 6.35], [5.126, 4.351, 10.516], [4.702, 2.614, 8.431], [5.07, 5.626, 11.592], [8.048, 7.595, 8.962], [4.291, 2.998, 9.996], [4.295, 1.884, 7.047], [0.485, 2.917, 13.347], [2.595, 9.152, 6.002], [4.532, 5.652, 7.362], [8.241, 4.316, 5.053], [0.747, 9.041, 7.92], [2.702, 3.409, 9.99], [2.145, 6.617, 11.335], [6.554, 9.047, 13.803], [8.71, 8.004, 10.405], [8.18, 1.117, 6.015], [0.695, 7.567, 5.643], [9.844, 1.242, 8.024], [0.072, 10.287, 5.821], [0.232, 5.026, 5.172], [0.366, 1.33, 13.66], [2.716, 5.594, 5.586], [6.854, 4.629, 5.868], [5.634, 1.477, 6.234], [7.288, 1.22, 8.426], [5.181, 4.903, 13.033], [9.772, 1.103, 6.373], [9.72, 9.231, 10.854], [5.046, 8.304, 6.814], [3.22, 8.6, 8.544], [6.069, 7.014, 11.753], [5.609, 8.316, 12.673], [6.85, 6.189, 6.378], [1.66, 8.536, 9.168], [0.929, 5.877, 7.601], [10.278, 2.436, 5.574], [1.623, 0.374, 13.998], [7.044, 1.832, 6.93], [4.136, 4.915, 20.273], [3.048, 3.084, 21.934], [5.438, 1.123, 18.511], [1.799, 6.576, 23.52], [5.902, 4.83, 23.944], [9.994, 1.819, 16.287], [2.727, 10.355, 19.759], [0.652, 4.826, 23.947], [1.8, 3.078, 23.52], [4.135, 1.314, 20.268], [8.297, 3.077, 21.935], [7.16, 8.393, 20.046], [8.489, 1.388, 18.186], [9.711, 8.326, 22.416], [7.049, 3.078, 23.521], [5.973, 7.847, 16.508], [2.985, 3.165, 19.509], [0.655, 8.326, 23.941], [4.462, 8.33, 22.416], [5.576, 10.08, 22.131], [3.724, 5.595, 15.536], [0.444, 4.991, 17.885], [1.654, 7.06, 9.851], [0.654, 1.328, 23.943], [8.296, 6.581, 21.934], [9.13, 4.847, 20.319], [9.646, 8.282, 20.307], [5.682, 5.793, 14.705], [3.095, 4.831, 23.893], [5.646, 8.19, 18.67], [0.325, 6.574, 22.131], [4.336, 3.007, 15.32], [1.593, 8.54, 20.083], [1.654, 7.139, 18.118], [8.074, 10.254, 19.726], [10.112, 3.239, 18.52], [0.327, 3.078, 22.13], [3.046, 10.077, 21.933], [6.028, 4.88, 16.461], [9.712, 4.826, 22.417], [1.667, 4.889, 19.577], [6.595, 6.277, 18.946], [8.47, 2.893, 19.824], [7.4, 3.786, 18.358], [8.346, 1.332, 23.892], [1.798, 10.076, 23.518], [0.051, 1.201, 18.082], [1.61, 1.554, 19.594], [4.204, 9.734, 18.428], [9.712, 1.329, 22.417], [5.904, 1.328, 23.946], [7.048, 6.579, 23.519], [8.336, 6.661, 19.863], [3.096, 8.328, 23.891], [2.946, 6.536, 19.842], [3.096, 1.33, 23.886], [4.312, 8.088, 20.279], [8.343, 4.829, 23.889], [4.462, 4.829, 22.417], [9.572, 1.201, 20.322], [8.347, 8.329, 23.893], [8.296, 10.08, 21.935], [8.276, 2.771, 16.61], [5.575, 3.079, 22.132], [3.046, 6.579, 21.934], [5.904, 8.331, 23.943], [9.318, 4.673, 16.368], [0.323, 10.077, 22.131], [10.245, 7.007, 14.212], [4.464, 1.328, 22.415], [7.05, 10.078, 23.522], [5.575, 6.58, 22.129], [4.793, 3.234, 18.544], [2.619, 4.036, 15.711], [1.556, 9.984, 17.957], [9.81, 6.79, 18.402], [4.108, 6.517, 18.069], [5.33, 8.891, 15.254], [3.106, 10.452, 16.738], [3.337, 8.508, 16.047], [6.854, 1.419, 20.038], [4.731, 7.548, 13.908], [1.586, 5.166, 11.698], [6.338, 1.789, 16.788], [3.432, 1.37, 17.781], [4.433, 1.674, 10.993], [1.106, 9.359, 14.249], [9.34, 5.446, 14.656], [7.647, 5.881, 14.391], [5.804, 4.741, 18.174], [5.622, 1.959, 15.076], [4.846, 0.107, 15.744], [9.719, 9.684, 18.358], [2.88, 6.87, 16.646], [0.313, 8.357, 18.881], [7.094, 2.792, 14.799], [1.742, 3.486, 14.25]]}, "structure_after_r2SCAN": {"cell_angstrom": [10.5, 10.5, 29.0], "elements": "Si O Si O Si O Si Si O O O Si O Si O O O Si O O O O Si O Si O O O O Si O O O O O O Si Si Si Si Si O O O O O Si O O O O O O O O O Si O O O Si Si O O O Si O Si O O Si Si O O Hf Hf O O Hf O Hf O O O O Hf Hf O Hf O Hf O O Hf O O O O O Hf O Hf O O O O Hf O O O O Hf O O Hf O O Hf Hf O O Hf O Hf Hf O Hf O O O Hf O O O Hf O O O O O O Hf Hf O O Ti O O O Ti Ti O O O O O O O O Ti O Ti V O O Ti V O O", "tags": "0101000011111101111111011001100100101110100001111000001000010100110100101212211221211221122211122111212111112212111122111222121212212212221212221111111111111111111111111", "positions_angstrom": [[3.743, 9.258, 7.151], [6.939, 9.842, 18.009], [0.996, 9.025, 6.309], [0.813, 9.35, 10.309], [5.669, 6.847, 7.317], [3.729, 0.395, 7.364], [1.188, 6.043, 5.99], [9.689, 3.949, 5.758], [9.001, 0.083, 10.3], [2.398, 0.79, 15.343], [1.68, 5.495, 16.003], [8.605, 0.257, 8.732], [3.79, 6.404, 11.222], [1.388, 3.93, 10.679], [6.398, 7.084, 8.742], [2.388, 3.466, 17.242], [4.95, 9.575, 11.706], [0.539, 8.203, 13.315], [0.216, 4.371, 9.677], [8.259, 9.14, 8.227], [9.911, 8.98, 12.432], [0.906, 2.76, 11.646], [3.985, 4.706, 6.111], [5.47, 1.176, 13.275], [4.445, 0.602, 12.149], [5.349, 4.508, 5.186], [6.988, 3.467, 7.019], [9.956, 3.852, 13.602], [2.956, 0.392, 12.788], [10.188, 5.199, 8.424], [9.614, 4.097, 7.386], [1.77, 7.668, 12.405], [8.946, 6.193, 8.709], [3.477, 3.138, 6.35], [5.222, 4.332, 10.46], [4.702, 2.614, 8.431], [5.174, 5.618, 11.503], [8.053, 7.598, 8.969], [4.322, 3.033, 9.968], [4.295, 1.884, 7.047], [0.669, 2.842, 13.249], [2.595, 9.152, 6.002], [4.532, 5.652, 7.362], [8.241, 4.316, 5.053], [0.747, 9.041, 7.92], [2.764, 3.523, 9.937], [2.211, 6.604, 11.302], [6.716, 8.996, 13.545], [8.74, 8.007, 10.404], [8.18, 1.117, 6.015], [0.695, 7.567, 5.643], [9.844, 1.242, 8.024], [0.072, 10.287, 5.821], [0.232, 5.026, 5.172], [0.524, 1.257, 13.548], [2.716, 5.594, 5.586], [6.854, 4.629, 5.868], [5.634, 1.477, 6.234], [7.288, 1.22, 8.426], [5.388, 4.974, 12.96], [9.772, 1.103, 6.373], [9.754, 9.231, 10.851], [5.046, 8.304, 6.814], [3.22, 8.6, 8.544], [6.15, 7.015, 11.531], [5.704, 8.308, 12.443], [6.85, 6.189, 6.378], [1.667, 8.535, 9.165], [0.929, 5.877, 7.601], [10.278, 2.436, 5.574], [1.778, 0.322, 13.924], [7.044, 1.832, 6.93], [4.46, 4.83, 20.028], [3.326, 3.001, 21.7], [5.733, 1.013, 18.295], [2.078, 6.493, 23.287], [6.181, 4.748, 23.711], [10.267, 1.806, 16.074], [3.014, 10.293, 19.553], [0.931, 4.744, 23.713], [2.078, 2.995, 23.287], [4.425, 1.234, 20.053], [8.576, 2.995, 21.701], [7.404, 8.298, 19.827], [8.774, 1.322, 17.948], [9.989, 8.243, 22.183], [7.328, 2.996, 23.287], [6.195, 7.661, 16.149], [3.26, 3.05, 19.27], [0.933, 8.244, 23.707], [4.74, 8.247, 22.182], [5.855, 9.997, 21.897], [3.984, 5.525, 15.346], [0.704, 4.898, 17.716], [1.671, 7.057, 9.838], [0.933, 1.246, 23.71], [8.575, 6.499, 21.7], [9.417, 4.778, 20.061], [9.883, 8.262, 20.075], [5.96, 5.866, 14.62], [3.374, 4.749, 23.659], [5.928, 8.088, 18.44], [0.604, 6.492, 21.897], [4.576, 2.922, 15.163], [1.843, 8.478, 19.904], [1.987, 7.092, 17.941], [8.371, 10.136, 19.483], [10.424, 3.141, 18.358], [0.606, 2.996, 21.897], [3.324, 9.995, 21.699], [6.307, 4.757, 16.236], [9.99, 4.744, 22.184], [1.972, 4.802, 19.367], [6.937, 6.2, 18.639], [8.756, 2.804, 19.596], [7.663, 3.675, 18.136], [8.625, 1.249, 23.658], [2.076, 9.994, 23.284], [0.328, 1.134, 17.85], [1.882, 1.47, 19.41], [4.498, 9.646, 18.219], [9.99, 1.246, 22.183], [6.182, 1.246, 23.712], [7.326, 6.496, 23.286], [8.631, 6.602, 19.631], [3.375, 8.246, 23.657], [3.256, 6.428, 19.62], [3.374, 1.248, 23.652], [4.602, 7.984, 20.038], [8.622, 4.747, 23.655], [4.74, 4.747, 22.184], [9.842, 1.105, 20.085], [8.625, 8.246, 23.659], [8.574, 9.997, 21.702], [8.516, 2.693, 16.374], [5.854, 2.996, 21.898], [3.325, 6.496, 21.7], [6.183, 8.249, 23.71], [9.544, 4.623, 16.248], [0.602, 9.995, 21.897], [10.445, 6.978, 14.172], [4.742, 1.246, 22.181], [7.328, 9.996, 23.288], [5.854, 6.498, 21.896], [5.078, 3.123, 18.312], [2.889, 3.946, 15.531], [1.823, 9.861, 17.787], [10.142, 6.75, 18.201], [4.415, 6.416, 17.839], [5.535, 8.854, 15.012], [3.36, 10.361, 16.558], [3.589, 8.461, 15.869], [7.135, 1.304, 19.79], [4.835, 7.586, 13.693], [1.578, 5.186, 11.682], [6.607, 1.691, 16.564], [3.664, 1.257, 17.652], [4.434, 1.693, 10.928], [1.225, 9.335, 14.237], [9.569, 5.391, 14.542], [7.901, 5.824, 14.203], [6.079, 4.643, 17.958], [5.868, 1.888, 14.878], [5.076, 0.052, 15.582], [9.994, 9.613, 18.112], [3.152, 6.788, 16.447], [0.635, 8.323, 18.657], [7.344, 2.69, 14.562], [1.973, 3.397, 14.082]]}, "run_times": ["melt and quench of 2 cells with the learned potential PET-MAD, 64 runs (169 atoms): 1,965 to 6,290 s each on 4 vCPUs (AMD EPYC, Intel Xeon).", "r²SCAN relaxation, 128 runs (169 atoms): 113 to 1,026 s each on 16 vCPUs (AMD EPYC, Intel Xeon).", "HSE06 single point, 4 runs (169 atoms): 698 to 1,092 s each on 16 vCPUs (AMD EPYC, Intel Xeon)."]}